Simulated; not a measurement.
{"material": "R-3c Zr₃O(0001) on Fm-3m CoSi₂(111)", "family": "joints between two conductors", "design": {"substrate": "CoSi2", "film": "Zr3O", "fit": 1}, "method": "One abrupt interface between two stoichiometric slabs in vacuum, at 0 K, with the film strained to the substrate. Indices are on the axes of each space group's standard setting. Each crystal was relaxed beforehand in r²SCAN+rVV10 in VASP. The learned potential PET-MAD ranked its faces and endings, and with D3 chose the arrangement, and but for magnetic metals and some other magnets set the film's thinning and inner displacements and each slab's far face, which DFT holds as they are. r²SCAN+rVV10 in our DFT code (PAW, 480 eV, dipole correction) relaxed up to 6 Å on each side of the interface, and the same atoms of each slab alone, for up to three pairs of endings. The values are those of the pair with the highest work of separation less the cost of its two cuts, which is the potential's less what the bare slabs gain in DFT.", "check_against_measurements": {"summary": "The works were compared with published values for 30 pairs. The 6 pairs of solid elements, whose values rest on estimated surface energies, were 0.27 J/m² off (root mean square), but the 24 of a metal on a carbide, nitride or boride, mostly measured as liquid drops and then raised by 28% (the median by which the solid metals' calculated surface energies exceed their liquids' measured surface tensions), were 1.3 J/m² too high on average, and their differences hardly beat predicting none (1.15 against 1.26 J/m²). The work functions of 41 faces, nearly all of elements, were 0.31 eV off, and 0.11 eV too low on average. Works between other compounds, and the distance, are unchecked. About a fifth of the library was added after this comparison: most of its magnets, ordered alloys and semimetals, every crystal of over 24 atoms, and those with Pr, Nd or a noble gas.", "properties": {"work of separation": {"bar": "missed, with an error in a change of 1.18 J/m², against a bar of 0.45 and 1.44 for predicting no change", "least_change_taken_as_resolved": "1.45 J/m²"}, "contact potential": {"bar": "missed, with an error in a change of 0.41 eV, against a bar of 0.30 and 0.82 for predicting no change", "least_change_taken_as_resolved": "0.45 eV"}}}, "warnings": ["Nothing tests how far the two crystals would react in time, or whether this interface could be grown. Other faces, endings or oxygen contents can give very different values."], "substrate": {"formula": "CoSi2", "space_group": "Fm-3m", "lattice_lengths_A": [5.308, 5.308, 5.308], "face": "(111)", "cells_in_the_ending": 1, "outer_planes_before_relaxing": "Si, Co at 0.8 Å, Si at 1.5 Å", "on_the_relaxed_bare_face": "each element's outermost atom lies at a depth of 0.0 Å for Si and 0.7 Å for Co", "bare_work_function_eV": 5.23}, "film": {"formula": "Zr3O", "space_group": "R-3c", "lattice_lengths_A": [5.644, 5.644, 15.541], "face": "(0001)", "cells_in_the_ending": 1, "outer_planes_before_relaxing": "Zr₃, O at 1.3 Å, Zr₃ at 2.6 Å", "on_the_relaxed_bare_face": "each element's outermost atom lies at a depth of 0.0 Å for Zr and 1.2 Å for O", "note": "The lattice lengths are the unstrained crystal's, and the bare levels the strained film's.", "bare_work_function_eV": 4.36}, "fit": "3 cells of Zr₃O(0001) on 7 of CoSi₂(111), with [01-10] along [2-31], in 85.4 Å² and 144 atoms; the film is strained by +1.6% and +1.6% in the plane and −1.0% along its normal", "values": {"work_of_separation_J_per_m2": 4.07, "shortest_distance_across_A": 2.51, "contact_potential_eV": -0.86}, "standard_errors": {}, "definitions": {"work_of_separation_J_per_m2": "The energy to part the interface into two relaxed slabs, with the film still strained.", "shortest_distance_across_A": "The shortest distance between an atom of the substrate and one of the film.", "contact_potential_eV": "The film's work function less the substrate's, on the bare faces that join."}, "search": ["the learned potential PET-MAD, with D3's dispersion, relaxed 64 placings of 2 pairs of endings, and has a work of separation of 4.17 J/m² for this one", "CoSi₂ ends, before relaxing and in one cell of its face, in Si, Co at 0.8 Å, Si at 1.5 Å", "Zr₃O ends, before relaxing and in one cell of its face, in Zr₃, O at 1.3 Å, Zr₃ at 2.6 Å"], "other_endings": [], "bonding": "shortest distance across 2.51 Å (Zr–Si, the film's atom first); contacts within 1.17 times their covalent radii and 0.7 Å of both atoms' shortest: Zr–Si 28.1 per nm² at 2.51–3.23 Å, Zr–Co 17.6 per nm² at 2.81–3.20 Å", "structure": {"cell_A": [[-1.877, 9.751, 0.0], [-7.507, -6.501, 0.0], [0.0, 0.0, 38.4]], "symbols": "Si Co Si Si Co Si Si Co Si Si Co Si Si Co Si Si Co Si Si Co Si Si Co Si Si Co Si Si Co Si Si Co Si Si Co Si Si Co Si Si Co Si Si Co Si Si Co Si Si Co Si Si Co Si Si Co Si Si Co Si Si Co Si Si Co Si Si Co Si Si Co Si Si Co Si Si Co Si Si Co Si Si Co Si O Zr Zr Zr O Zr Zr Zr O Zr Zr Zr O Zr Zr Zr O Zr Zr Zr O Zr Zr Zr O Zr Zr Zr O Zr Zr Zr O Zr Zr Zr O Zr Zr Zr O Zr Zr Zr O Zr Zr Zr O Zr Zr Zr O Zr Zr Zr O Zr Zr Zr", "substrate_atoms": 84, "positions_from_the_learned_potential_A": [[-5.64, -1.08, 7.41], [-5.63, -3.25, 8.03], [-3.76, -2.17, 8.81], [-5.63, -3.25, 10.33], [-3.76, -2.17, 11.1], [-5.63, -1.08, 11.87], [-3.76, -2.17, 13.4], [-5.61, -1.07, 14.17], [-5.66, -3.23, 14.95], [-5.6, -1.03, 16.41], [-5.71, -3.18, 17.32], [-3.75, -2.17, 17.64], [-7.51, 2.17, 7.41], [-7.51, -0.0, 8.03], [-5.63, 1.08, 8.81], [-7.51, 0.0, 10.33], [-5.64, 1.08, 11.1], [-7.51, 2.17, 11.87], [-5.61, 1.09, 13.39], [-7.51, 2.16, 14.09], [-7.51, 0.01, 14.86], [-7.51, 2.16, 16.32], [-7.43, 0.07, 17.15], [-5.58, 1.15, 17.91], [-3.76, 2.17, 7.41], [-3.76, -0.0, 8.03], [-1.88, 1.08, 8.81], [-3.76, 0.0, 10.33], [-1.88, 1.08, 11.1], [-3.76, 2.17, 11.87], [-1.88, 1.07, 13.4], [-3.74, 2.17, 14.19], [-3.72, 0.01, 14.95], [-3.73, 2.16, 16.44], [-3.65, 0.03, 17.32], [-1.64, 1.01, 17.91], [-5.64, 5.42, 7.41], [-5.63, 3.25, 8.03], [-3.76, 4.33, 8.81], [-5.63, 3.25, 10.33], [-3.76, 4.33, 11.1], [-5.63, 5.42, 11.87], [-3.77, 4.34, 13.4], [-5.66, 5.43, 14.17], [-5.64, 3.24, 14.87], [-5.7, 5.41, 16.41], [-5.74, 3.27, 17.15], [-3.93, 4.15, 17.92], [-7.51, -4.33, 7.41], [-0.0, -0.0, 8.03], [-7.51, 4.33, 8.81], [-0.0, 0.0, 10.33], [-7.51, 4.33, 11.1], [-7.51, -4.33, 11.87], [-7.53, 4.35, 13.39], [-7.53, -4.32, 14.19], [-9.37, 3.24, 14.86], [-7.52, -4.32, 16.44], [-9.36, 3.14, 17.15], [-7.6, 4.34, 17.91], [-1.88, 5.42, 7.41], [-1.88, 3.25, 8.03], [-7.51, -2.17, 8.81], [-1.88, 3.25, 10.33], [-7.51, -2.17, 11.1], [-1.88, 5.42, 11.87], [-7.5, -2.16, 13.4], [-1.89, 5.39, 14.19], [-1.88, 3.25, 15.0], [-1.89, 5.39, 16.44], [-1.88, 3.24, 17.44], [-7.58, -1.94, 17.92], [-1.88, -1.08, 7.41], [-3.76, 6.5, 8.03], [-1.88, 7.58, 8.81], [-3.76, 6.5, 10.33], [-1.88, 7.58, 11.1], [-1.88, -1.08, 11.87], [-1.89, 7.56, 13.39], [-1.88, -1.12, 14.17], [-3.77, 6.47, 14.95], [-1.85, -1.14, 16.41], [-3.78, 6.39, 17.32], [-1.84, 7.49, 17.9], [-6.88, -1.1, 30.99], [-8.05, 0.3, 29.99], [-7.5, -2.81, 30.0], [-5.08, -0.79, 30.0], [-7.5, 2.16, 28.74], [-6.94, 3.94, 27.51], [-1.83, 8.25, 27.51], [-6.23, 0.77, 27.51], [-6.25, -4.35, 26.24], [-7.45, -2.89, 24.95], [-5.04, -0.7, 24.95], [-8.15, 0.3, 24.96], [-6.83, -1.09, 23.69], [-6.19, 0.76, 22.45], [-1.1, 4.95, 22.43], [-5.58, -2.49, 22.32], [-7.51, 2.16, 21.24], [-8.98, 3.33, 19.98], [-7.79, 0.3, 19.98], [-5.75, 2.85, 19.98], [-5.0, 4.32, 30.99], [-6.18, 5.72, 29.99], [-5.63, 2.6, 30.0], [-3.2, 4.63, 30.0], [-3.75, -2.18, 28.74], [-3.19, -0.39, 27.51], [-5.58, -2.59, 27.51], [-4.35, 6.19, 27.51], [-4.38, 1.07, 26.24], [-5.58, 2.52, 24.95], [-3.16, 4.72, 24.95], [-6.27, 5.72, 24.96], [-5.03, 4.37, 23.69], [-4.46, 6.15, 22.32], [-6.97, 4.01, 22.45], [-3.74, 3.06, 22.43], [-3.76, -2.17, 21.1], [-5.17, -1.0, 19.59], [-5.94, 5.77, 19.59], [-2.03, -1.54, 19.6], [-1.25, -0.01, 30.99], [-2.42, 1.39, 29.99], [-3.75, 8.02, 30.0], [-8.83, 3.54, 30.0], [-1.87, 3.24, 28.74], [-1.31, 5.02, 27.51], [-3.7, 2.83, 27.51], [-0.6, 1.85, 27.51], [-2.5, 6.49, 26.24], [-3.7, 7.94, 24.95], [-8.79, 3.64, 24.95], [-2.52, 1.38, 24.96], [-1.28, -0.06, 23.69], [-0.79, 1.71, 22.42], [-3.11, -0.44, 22.33], [-1.88, 8.21, 22.44], [-1.88, 3.24, 21.12], [-2.69, 5.04, 19.92], [-3.04, 1.64, 19.92], [-7.42, -3.47, 19.92]], "relaxed_positions_A": [[-5.64, -1.08, 7.41], [-5.63, -3.25, 8.03], [-3.76, -2.17, 8.81], [-5.63, -3.25, 10.33], [-3.76, -2.17, 11.1], [-5.63, -1.08, 11.87], [-3.75, -2.17, 13.4], [-5.6, -1.07, 14.18], [-5.65, -3.23, 14.96], [-5.6, -1.03, 16.42], [-5.69, -3.18, 17.32], [-3.74, -2.17, 17.65], [-7.51, 2.17, 7.41], [-7.51, -0.0, 8.03], [-5.63, 1.08, 8.81], [-7.51, 0.0, 10.33], [-5.64, 1.08, 11.1], [-7.51, 2.17, 11.87], [-5.61, 1.08, 13.4], [-7.5, 2.17, 14.12], [-7.5, 0.02, 14.9], [-7.49, 2.17, 16.36], [-7.41, 0.08, 17.21], [-5.53, 1.14, 17.93], [-3.76, 2.17, 7.41], [-3.76, -0.0, 8.03], [-1.88, 1.08, 8.81], [-3.76, 0.0, 10.33], [-1.88, 1.08, 11.1], [-3.76, 2.17, 11.87], [-1.87, 1.07, 13.41], [-3.73, 2.18, 14.19], [-3.72, 0.01, 14.95], [-3.73, 2.17, 16.45], [-3.65, 0.02, 17.32], [-1.65, 1.03, 17.91], [-5.64, 5.42, 7.41], [-5.63, 3.25, 8.03], [-3.76, 4.33, 8.81], [-5.63, 3.25, 10.33], [-3.76, 4.33, 11.1], [-5.63, 5.42, 11.87], [-3.76, 4.34, 13.41], [-5.65, 5.43, 14.17], [-5.64, 3.25, 14.9], [-5.68, 5.4, 16.42], [-5.72, 3.28, 17.21], [-3.9, 4.17, 17.91], [-7.51, -4.33, 7.41], [-0.0, -0.0, 8.03], [-7.51, 4.33, 8.81], [-0.0, 0.0, 10.33], [-7.51, 4.33, 11.1], [-7.51, -4.33, 11.87], [-7.51, 4.35, 13.4], [-7.52, -4.33, 14.19], [-9.37, 3.24, 14.9], [-7.5, -4.33, 16.45], [-9.35, 3.13, 17.21], [-7.59, 4.37, 17.94], [-1.88, 5.42, 7.41], [-1.88, 3.25, 8.03], [-7.51, -2.17, 8.81], [-1.88, 3.25, 10.33], [-7.51, -2.17, 11.1], [-1.88, 5.42, 11.87], [-7.49, -2.17, 13.41], [-1.87, 5.4, 14.19], [-1.87, 3.25, 15.01], [-1.87, 5.41, 16.45], [-1.87, 3.25, 17.41], [-7.56, -1.95, 17.91], [-1.88, -1.08, 7.41], [-3.76, 6.5, 8.03], [-1.88, 7.58, 8.81], [-3.76, 6.5, 10.33], [-1.88, 7.58, 11.1], [-1.88, -1.08, 11.87], [-1.87, 7.56, 13.4], [-1.87, -1.11, 14.17], [-3.76, 6.47, 14.96], [-1.82, -1.13, 16.42], [-3.77, 6.41, 17.32], [-1.86, 7.48, 17.95], [-6.88, -1.09, 31.03], [-8.06, 0.31, 30.03], [-7.51, -2.81, 30.03], [-5.08, -0.79, 30.04], [-7.51, 2.16, 28.78], [-6.94, 3.94, 27.55], [-1.83, 8.25, 27.55], [-6.23, 0.77, 27.55], [-6.26, -4.34, 26.28], [-7.46, -2.89, 24.99], [-5.04, -0.69, 24.99], [-8.15, 0.3, 25.0], [-6.84, -1.11, 23.72], [-6.19, 0.76, 22.5], [-1.08, 4.93, 22.44], [-5.59, -2.48, 22.35], [-7.5, 2.16, 21.24], [-8.95, 3.34, 19.99], [-7.78, 0.29, 19.99], [-5.75, 2.84, 19.99], [-5.01, 4.33, 31.03], [-6.18, 5.72, 30.03], [-5.63, 2.61, 30.03], [-3.21, 4.63, 30.04], [-3.75, -2.17, 28.78], [-3.19, -0.39, 27.55], [-5.58, -2.58, 27.55], [-4.36, 6.19, 27.55], [-4.38, 1.08, 26.28], [-5.58, 2.53, 24.99], [-3.16, 4.72, 24.99], [-6.27, 5.72, 25.0], [-5.02, 4.37, 23.71], [-4.46, 6.14, 22.35], [-6.95, 4.0, 22.51], [-3.74, 3.09, 22.44], [-3.76, -2.18, 21.11], [-5.15, -1.03, 19.6], [-5.91, 5.77, 19.6], [-2.04, -1.52, 19.61], [-1.25, -0.01, 31.03], [-2.43, 1.39, 30.03], [-3.75, 8.02, 30.03], [-8.84, 3.55, 30.04], [-1.88, 3.24, 28.78], [-1.31, 5.03, 27.55], [-3.71, 2.83, 27.55], [-0.6, 1.86, 27.55], [-2.5, 6.49, 26.28], [-3.7, 7.94, 24.99], [-8.79, 3.64, 24.99], [-2.52, 1.39, 25.0], [-1.29, -0.04, 23.71], [-0.81, 1.69, 22.43], [-3.11, -0.44, 22.35], [-1.87, 8.21, 22.5], [-1.88, 3.24, 21.12], [-2.68, 5.03, 19.94], [-3.02, 1.64, 19.93], [-7.45, -3.44, 19.93]], "largest_force_eV_per_A": 0.033}, "run_times": ["structure search with the learned potential PET-MAD and D3 (144 atoms): 402 s on 16 vCPUs (AMD EPYC).", "r²SCAN+rVV10 relaxation of a slab in our DFT code, 3 runs (60 to 144 atoms): 70 to 517 s each on 16 vCPUs (AMD EPYC).", "r²SCAN+rVV10 single point of a slab in our DFT code, 3 runs (60 to 144 atoms): 49 to 361 s each on 16 vCPUs (AMD EPYC, Intel Xeon)."]}